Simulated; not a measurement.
{"formula": "LiAgRhF6", "space_group": "P-31c", "property": "magnetic ordering temperature, exchange couplings and magnons", "method": {"name": "r²SCAN linear response, with a classical Monte Carlo", "program": "The DFT code and UppASD 6.0.2"}, "notes": ["These values belong to the calculated collinear order, which may well not be the real one, and another order would have others.", "The spins are turned slightly, with all the electrons free to relax, and the energy is mapped on E = −Σ J e·e over pairs of unit vectors, so a positive J favours parallel spins.", "The Curie–Weiss temperature is much rougher than an ordering temperature, and can have the wrong sign where couplings compete.", "A coupling's neighbours are the number of such pairs that an atom of its first site has, on average.", "The remaining notes are on the crystal's structure and ground state.", "Without a U, r²SCAN can turn an insulating oxide or halide with moments into a metal.", "r²SCAN can give a metal moments that are too large, or that the real one lacks, and can choose the wrong order."], "caution": "Some of these results are doubtful; see the notes after them.", "values": {"curie_temperature_K": 165, "mean_field_temperature_K": 250, "curie_weiss_temperature_K": 245, "model_keeps_the_order": true, "magnon_bandwidth_meV": 580, "spin_wave_stiffness_meV_Å2": 473, "exchange_stiffness_pJ_per_m": 1.7, "mean_spins_with_what_they_induce_μB": {"Ag": 0.46, "Rh": 0.55}, "chief_couplings": [{"pair": "Ag–Rh", "distance_Å": 3.86, "neighbours": 6, "J_meV": 12.8}, {"pair": "Ag–Ag", "distance_Å": 4.91, "neighbours": 2, "J_meV": -2.1}, {"pair": "Ag–Ag", "distance_Å": 5.17, "neighbours": 6, "J_meV": -1.6}, {"pair": "Ag–Ag", "distance_Å": 7.13, "neighbours": 6, "J_meV": 1.6}, {"pair": "Ag–Ag", "distance_Å": 7.13, "neighbours": 6, "J_meV": -0.3}, {"pair": "Rh–Rh", "distance_Å": 5.17, "neighbours": 6, "J_meV": -1.1}, {"pair": "Rh–Rh", "distance_Å": 5.74, "neighbours": 6, "J_meV": -1.0}]}, "structure": {"cell": {"a": 5.168, "c": 9.814}, "sites": [["Li", "2c", "1/3", "2/3", 0.25], ["Ag", "2b", 0, 0, 0], ["Rh", "2d", "2/3", "1/3", 0.25], ["F", "12i", 0.0109, 0.3657, 0.6398]], "relaxed_in": "r²SCAN", "starting_structure": "a calculated one from the Alexandria database"}, "ground_state": {"method": "r²SCAN", "program": "dft", "energy_above_hull_meV_per_atom": 0, "magnetic_order": "ferromagnetic"}, "notes_on_the_results": {"notes": ["An oxide or a halide without a gap is often a false metal, whose couplings can be far from the real crystal's.", "In this calculation it is a metal. Divalent silver is like divalent copper, for which KCuF₃ came out over four times too warm, and it has hardly been tested here.", "All of one atom's couplings add up to: Ag +66.1, Rh +63.2 meV. The model fades them out between 12 and 24 Å, and each sum is of the faded ones, though the chief couplings are given whole.", "In the model this order is stable against every small turn, so no spiral, canting or other order lies lower.", "Moments this small change their size as they turn, which the model leaves out, so the temperatures may be wrong by a factor of two or more.", "The magnons are from linear spin-wave theory without anisotropy. Their stiffness is the geometric mean of three principal values that run from 430 to 570 meV Å². The higher magnons would be broadened by the electrons' spin flips. The model holds these small moments at a fixed size, so its magnons may be far off.", "The response is on a k-mesh of 500 points, with a smearing of 0.1 eV.", "A metal's distant couplings converge slowly. In our test on 142 metals of up to 16 atoms, by the force theorem, a k-mesh 1.5 times as fine, with the couplings faded out by 36 Å, changed the mean-field temperature by a median 1%. It changed those stiffnesses and magnon speeds that we would give as values by a median 3%, and one in ten by over 14%, and it reversed the order's stability against small turns in 9 of the metals.", "The remaining notes are on the crystal's structure and ground state.", "The Ag and Rh ions lie on a symmetry axis and, by a rough count from the net moment, may have their d level partly filled, and no run started from a Jahn–Teller distortion that alternates from ion to ion. So r²SCAN could have missed a gap that needs such a distortion, or an order of the orbitals or charges.", "The ground state leaves out spin–orbit coupling, which is strong on Rh, and can change or remove the moments, and with them the order and any gap."]}, "run_times": {"this_property": ["r²SCAN single point (18 atoms, 75 k-points, spin-polarised, light settings): 15 s on 4 vCPUs (Intel Xeon).", "r²SCAN single point with exchange couplings (18 atoms, 500 k-points, spin-polarised): 33 min on 8 vCPUs (Intel Xeon).", "UppASD, classical Heisenberg Monte Carlo temperature scan with the model's ground state and spin waves (4 spins and 2,058 couplings per cell, supercells of some thousands of spins): 5.7 min on 2 vCPUs (AMD EPYC).", "Together these used 4.6 vCPU-hours."]}}